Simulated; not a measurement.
{"reaction": "[Zr(OH)₄(H₂O)₂] + C₄H₇NO₄ ⇌ [Zr(C₄H₅NO₄)(OH)₂(H₂O)₂] + 2 H₂O", "what": "Exchange of hydroxide, oxide or water for C₄H₇NO₄, to give Zr(IV) with 1 × L-aspartate, at a net charge of 0", "ligand": {"name": "L-aspartate", "as_a_neutral_molecule": "C₄H₇NO₄", "SMILES_without_its_movable_protons,_and_with_its_donors_numbered": "[NH2:1][C@@H](CC([O-:4])=[O:5])C([O-:2])=[O:3]"}, "about": "An equilibrium in water at 25 °C and infinite dilution, of the sort that decides what wet etches, cleans and polishes dissolve and keep in solution. A complex here has one central atom, and is given in its lowest form found, with whatever number of bound waters that has. Ions and ligands are crossed to fill series, so many of these species would really precipitate, polymerise or react further, or form too slowly to be seen, and none of that is considered.", "series": ["Exchange of hydroxide, oxide or water for C₄H₇NO₄, to give M(IV) with 1 × L-aspartate, at a net charge of 0", "Exchange of hydroxide, oxide or water for L, with a charge of 0, to give Zr(IV) with 1 × L, at a net charge of 0", "Exchange of hydroxide, oxide or water for C₄H₇NO₄, to give Zr(IV) with n × L-aspartate, at a net charge of 0", "Exchange of hydroxide, oxide or water for C₄H₇NO₄, to give Zr(IV) with 1 × L-aspartate, at a net charge of q"], "method": {"solvent": "There are two models of the water, both inside a continuum. The fuller one gives each solute 12 explicit outer waters, beyond any that are bound to its centre. The other has no outer waters. The continuum has no hydrogen bonds, and hydrates small or highly charged ions too weakly, so without outer waters a reaction that neutralises charge is often too favourable by many powers of ten.", "structures": "The learned potential OrbMol-v2, with a cheap continuum and corrections from DFT, searched the number of bound waters, the donors, the protons' places, the shape and the conformation. The lowest forms were then relaxed in B3LYP-D4 by PySCF, in C-PCM water with SMD's radii, with def2-SVP on H to F, def2-TZVP on heavier atoms (less the main groups' f functions), and diffuse functions on N, chalcogens and halogens. They were ranked by their free energy in ωB97M-V, the main method, less 8 kJ/mol for each bound water, which is our estimate of its gain from outer waters. The lowest was given outer waters, as were any close second and any likely form with one or two more bound waters, which may last only among outer ones. The lowest of those was then taken, by that method and the potential's vibrations, or by DFT's own where those were in doubt. It's used in every method. The model with no outer waters uses the form from which that cluster was begun, which needn't be its own lowest. Except under its clusters, a species is described below as it is with no outer waters.", "outer_waters": "The learned potential searched about 250 arrangements of the outer waters on that form, and B3LYP-D4 relaxed the whole of the likeliest cluster in which the solute keeps its protons and ligands. Its vibrations are from one-sided differences of DFT's forces, less the potential's estimate of their anharmonic error. A solute X has the chemical potential of X(H₂O)₁₂, less that of (H₂O)₁₂ at a twelfth of the liquid's concentration. One minimum so stands for the liquid's many arrangements. Bound waters may come off as it relaxes, which leaves more than 12 outer ones, and those further ones are subtracted at water's own chemical potential. The solute's conformation isn't searched again among the waters, so it may keep an inner hydrogen bond that they would really open. A free ligand, or an ion with only water's ligands, usually has the mean of two or three independent searches. Any CCSD(T) value with outer waters is ωB97M-V's, plus what CCSD(T) changes in the reaction without them, in which each proton is for this counted as H₃O⁺ less H₂O. There is none if a species has another form among the waters.", "free_energies": "All methods share the terms for nuclear motion: a rigid rotor with B3LYP-D4's unscaled harmonic vibrations, from differences of its forces, with Grimme's free-rotor entropy for modes under about 100 cm⁻¹. Small imaginary wavenumbers, which waters' nearly free turns often give, count as real. The terms include the spin's multiplicity and the symmetry number, which for a complex and its clusters is that of its donors on the nearest ideal polyhedron, halved if it's chiral and its ligand isn't. A linear complex has the whole molecule's, if that is larger. Other forms, conformers and orbital degeneracy aren't counted. Solutes are at 1 mol/L, and water is the pure liquid.", "stand_ins": "So it searched again, with a closed-shell element standing in for the centre, for the outer waters of [Zr(OH)₄(H₂O)₂], and for the outer waters of [Zr(C₄H₅NO₄)(OH)₂(H₂O)₂]. DFT relaxed both results with the real element, and the second was taken if it was clearly lower or a new form.", "open_forms": "Where one of the free ligand's lowest forms was closed by a hydrogen bond from an acidic OH, its open conformers were searched too, and the lowest was also given outer waters, unless it lay far higher.", "energies": "Final energies are single points by PySCF, in the def2-TZVPD basis with density fitting, in SMD's continuum of water at 25 °C, with SMD18's radii for Br and I and at least 2 Å for each metal. Elements past Kr have def2's scalar-relativistic core potentials, and there is no other relativity, no spin–orbit coupling and no counterpoise correction. The second continuum is C-PCM, with 1.2 times the van der Waals radii (1.32 Å for H, and at least 2.4 Å for metals) and no surface tensions. The values in a vacuum are on the same structures. There most ions with two or more negative charges don't bind their last electrons, which only the basis holds in. CCSD(T) is a composite estimate of its basis limit in a vacuum, with ωB97M-V's solvation energy added: Hartree–Fock in quadruple zeta, MP2's correlation extrapolated from triple and quadruple zeta (both by PySCF), and Psi4's DLPNO-CCSD(T) less its local MP2 in triple zeta, with its normal cut-offs, but for a tight one on pairs and looser ones on triples. The bases are jun-cc-pV(n+d)Z for H, B to F and Al to Cl, cc-pwCVnZ for the d block, and aug-cc-pwCVnZ less its highest diffuse shell for the heavier p block, with core potentials from Cu on. The d block's outer cores and the heavier p block's d shells are correlated, and other cores are frozen. On 14 small reactions of ours, the local approximation was 0.014 eV (0.6% of their mean size) from canonical CCSD(T) on average, and at most 0.04 eV (3%), and bound every complex a little too weakly. ", "water": "With outer waters, a water molecule's chemical potential is the step from (H₂O)₁₂ to (H₂O)₁₃, by the means of about 16 searches of each. Without them, it's that of one molecule in the continuum, at 55.34 mol/L.", "properties": "Charges, spins and Wiberg's bond orders are of ωB97M-V's orbitals in SMD, in intrinsic atomic orbitals that are built on the free atoms' Hartree–Fock orbitals. The frontier levels are that calculation's too, where the lowest empty one is often a diffuse state, and the dipole is about the centre of mass.", "tests": "Of 464 species that were searched again with twice the starts, 13 came out over 14 kJ/mol lower with outer waters, which is 2.5 powers of ten in a constant, and 13 as much higher. The largest fall was 25 kJ/mol. Of 925 searches of outer waters on ions that had several, 1 ended over 25 kJ/mol above their middle one, or the lower of two. Such a stray is left out, but wouldn't be noticed in a complex with a ligand, which nearly always has only one. In 189 reactions with no outer waters, ωB97M-V/def2-QZVPPD was 2.9 kJ/mol from the main method on average (4.2% of their free energies' mean size). In 189 reactions with no outer waters, ωB97M-V by Psi4 was 0.9 kJ/mol from the main method on average (1.3% of their free energies' mean size).", "runs": "The runs below include those on rival forms, whose warnings needn't apply to the forms that are used."}, "results": [{"model": "with 12 outer waters", "equation": "[Zr(OH)₄(H₂O)₂] + C₄H₇NO₄ ⇌ [Zr(C₄H₅NO₄)(OH)₂(H₂O)₂] + 2 H₂O", "known_error": "We found too few measured constants of this sort to check it. As a rough guide, this is the check of our binding constants. Against 553 binding constants that were measured, or follow from measured constants, ωB97M-V's values with 12 outer waters were 2.5 powers of ten off on average (50% of their mean size), with a mean error of +1.8.", "scatter": "Independent searches of one solute's outer waters scatter by about 6 kJ/mol, which here is a standard deviation of about 1.3 in the value.", "log₁₀ K of exchange": {"ωB97M-V": 7.7, "PBE0-D3(BJ)": 7.1, "r²SCAN-D4": 5.7, "CCSD(T)": 8.5}, "agreement": "The 4 methods agree in sign, and span 2.8, or 36% of ωB97M-V's value. They share the structures and the model of the water, whose errors aren't in that spread."}, {"model": "with no outer waters", "equation": "[Zr(OH)₄(H₂O)₂] + C₄H₇NO₄ ⇌ [Zr(C₄H₅NO₄)(OH)₂(H₂O)₂] + 2 H₂O", "known_error": "We found too few measured constants of this sort to check it. As a rough guide, this is the check of our binding constants. Against 553 binding constants that were measured, or follow from measured constants, ωB97M-V's values with no outer waters were 9.3 powers of ten off on average (185% of their mean size), with a mean error of +9.3.", "log₁₀ K of exchange": {"ωB97M-V": 9.2, "PBE0-D3(BJ)": 7.7, "r²SCAN-D4": 6.8, "LC-ωPBE-D3(BJ)": 9.1, "CCSD(T)": 10.0}, "agreement": "The 5 methods agree in sign, and span 3.2, or 35% of ωB97M-V's value. They share the structures and the model of the water, whose errors aren't in that spread.", "in_another_continuum": {"ωB97M-V in C-PCM": 9.2}}], "free_energy's_parts_kJ_per_mol": {"ωB97M-V energy in a vacuum": -123.2, "ωB97M-V SMD solvation": 60.7, "B3LYP-D4 nuclear motion, with spin and symmetry": 10.2, "total with no outer waters": -52.4, "ωB97M-V change to the model with outer waters": 8.3, "total with 12 outer waters": -44.0}, "species": [{"species": "[Zr(OH)₄(H₂O)₂]", "spin": "singlet", "coordination_number": 6, "shape": "distorted octahedral", "opposite_each_other": ["H₂O and OH", "H₂O and OH", "OH and OH"], "bonds_to_the_centre": [{"donor": "OH", "B3LYP-D4_lengths_Å": [2.015, 2.015, 2.033, 2.061], "ωB97M-V_bond_orders": [0.83, 0.83, 0.79, 0.7]}, {"donor": "H₂O", "B3LYP-D4_lengths_Å": [2.362, 2.386], "ωB97M-V_bond_orders": [0.27, 0.25]}], "ωB97M-V_charges_e": {"Zr": 1.71, "H₂O, on average": 0.15, "OH, on average": -0.51}, "most_positive_proton": {"on": "O", "ωB97M-V_charge_e": 0.434, "B3LYP-D4_bond_length_Å": 0.97}, "ωB97M-V_levels_eV": {"highest filled": -10.62, "lowest empty": 0.563}, "ωB97M-V_dipole_D": 12.21, "ωB97M-V_SMD_solvation_energy_kJ_per_mol": -176.8, "CCSD_T1_diagnostic": 0.0161, "B3LYP-D4_zero_point_energy_kJ_per_mol": 250.1, "symmetry_number": 2, "searched": {"relaxations by the learned potential": 264, "constitutions ranked by DFT": 14, "forms that DFT began to relax": 6}, "other_forms": [{"form": "[Zr(OH)₄(H₂O)]", "spin": "singlet", "shape": "trigonal bipyramidal", "donors": {"OH": 4, "H₂O": 1}, "free_energy_above_it_with_no_outer_waters_kJ_per_mol": {"ωB97M-V": 7.4, "PBE0-D3(BJ)": 0.7, "r²SCAN-D4": 7.3, "LC-ωPBE-D3(BJ)": 3.1}}, {"form": "[Zr(OH)₄(H₂O)₃]", "spin": "singlet", "shape": "capped octahedral", "donors": {"H₂O": 3, "OH": 4}, "free_energy_above_it_with_no_outer_waters_kJ_per_mol": {"ωB97M-V": 27.1, "PBE0-D3(BJ)": 32.0, "r²SCAN-D4": 24.3, "LC-ωPBE-D3(BJ)": 34.2}}], "its_clusters_with_outer_waters": [{"hydrogen_bonds_given_to_the_outer_waters": 7, "hydrogen_bonds_taken_from_them": 5, "ωB97M-V_charge_on_them_e": 0.01, "B3LYP-D4_bonds_to_the_centre_Å": {"OH": [2.018, 2.043, 2.054, 2.1], "H₂O": [2.294, 2.315]}, "ωB97M-V_chemical_potential_less_that_with_no_outer_waters_kJ_per_mol": -18.4}, {"hydrogen_bonds_given_to_the_outer_waters": 7, "hydrogen_bonds_taken_from_them": 4, "ωB97M-V_charge_on_them_e": 0.1, "B3LYP-D4_bonds_to_the_centre_Å": {"OH": [2.018, 2.028, 2.04, 2.074], "H₂O": [2.307, 2.366]}, "ωB97M-V_chemical_potential_less_that_with_no_outer_waters_kJ_per_mol": -4.7}, {"hydrogen_bonds_given_to_the_outer_waters": 8, "hydrogen_bonds_taken_from_them": 7, "ωB97M-V_charge_on_them_e": -0.05, "B3LYP-D4_bonds_to_the_centre_Å": {"OH": [2.003, 2.031, 2.077, 2.115], "H₂O": [2.304, 2.339]}, "ωB97M-V_chemical_potential_less_that_with_no_outer_waters_kJ_per_mol": -9.5}]}, {"species": "C₄H₇NO₄", "spin": "singlet", "the_ligands'_movable_protons_are_on": {"amine N": 1, "carboxyl O (like atom 4)": 1}, "conformation": "closed by a hydrogen bond from an acidic OH to another of its oxygens", "most_positive_proton": {"on": "N", "ωB97M-V_charge_e": 0.391, "B3LYP-D4_bond_length_Å": 1.03}, "ωB97M-V_most_negative_donor's_charge_e": -0.69, "ωB97M-V_levels_eV": {"highest filled": -10.29, "lowest empty": 0.918}, "ωB97M-V_dipole_D": 14.92, "ωB97M-V_SMD_solvation_energy_kJ_per_mol": -193.2, "CCSD_T1_diagnostic": 0.0157, "B3LYP-D4_zero_point_energy_kJ_per_mol": 326.2, "symmetry_number": 1, "searched": {"relaxations by the learned potential": 660, "constitutions ranked by DFT": 9, "forms that DFT began to relax": 20}, "other_forms": [{"form": "C₄H₇NO₄", "spin": "singlet", "the_ligands'_movable_protons_are_on": {"amine N": 1, "carboxyl O (like atom 4)": 1}, "free_energy_above_it_with_no_outer_waters_kJ_per_mol": {"ωB97M-V": 5.0, "PBE0-D3(BJ)": 12.2, "r²SCAN-D4": 11.6, "LC-ωPBE-D3(BJ)": 8.9}}], "forms_compared_with_outer_waters": {"about": "Each is from its own search, and as DFT left it. Their free energies are by ωB97M-V and the learned potential's vibrations, and are unsure by about 10 kJ/mol. ", "forms": [{"form": "C₄H₇NO₄", "spin": "singlet", "the_ligands'_movable_protons_are_on": {"amine N": 1, "carboxyl O (like atom 4)": 1}, "conformation": "closed by a hydrogen bond from an acidic OH to another of its oxygens", "free_energy_kJ_per_mol": 0}, {"form": "C₄H₇NO₄", "spin": "singlet", "the_ligands'_movable_protons_are_on": {"amine N": 1, "carboxyl O (like atom 4)": 1}, "free_energy_kJ_per_mol": 0}]}, "its_clusters_with_outer_waters": [{"hydrogen_bonds_given_to_the_outer_waters": 3, "hydrogen_bonds_taken_from_them": 5, "ωB97M-V_charge_on_them_e": -0.1, "ωB97M-V_chemical_potential_less_that_with_no_outer_waters_kJ_per_mol": -1.3}, {"hydrogen_bonds_given_to_the_outer_waters": 3, "hydrogen_bonds_taken_from_them": 4, "ωB97M-V_charge_on_them_e": -0.03, "ωB97M-V_chemical_potential_less_that_with_no_outer_waters_kJ_per_mol": 0.1}, {"hydrogen_bonds_given_to_the_outer_waters": 2, "hydrogen_bonds_taken_from_them": 4, "ωB97M-V_charge_on_them_e": -0.03, "ωB97M-V_chemical_potential_less_that_with_no_outer_waters_kJ_per_mol": 0.1}]}, {"species": "[Zr(C₄H₅NO₄)(OH)₂(H₂O)₂]", "spin": "singlet", "coordination_number": 7, "shape": "distorted pentagonal bipyramidal", "opposite_each_other": ["OH and carboxyl O (like atom 4) of C₄H₅NO₄"], "bonds_to_the_centre": [{"donor": "carboxyl O (like atom 4) of C₄H₅NO₄", "B3LYP-D4_lengths_Å": [2.138], "ωB97M-V_bond_orders": [0.49]}, {"donor": "carboxyl O (like atom 2) of C₄H₅NO₄", "B3LYP-D4_lengths_Å": [2.197], "ωB97M-V_bond_orders": [0.46]}, {"donor": "amine N of C₄H₅NO₄", "B3LYP-D4_lengths_Å": [2.384], "ωB97M-V_bond_orders": [0.35]}, {"donor": "OH", "B3LYP-D4_lengths_Å": [1.997, 2.034], "ωB97M-V_bond_orders": [0.88, 0.81]}, {"donor": "H₂O", "B3LYP-D4_lengths_Å": [2.311, 2.366], "ωB97M-V_bond_orders": [0.32, 0.28]}], "ωB97M-V_charges_e": {"Zr": 1.7, "C₄H₅NO₄": -1.14, "OH, on average": -0.47, "H₂O, on average": 0.18}, "most_positive_proton": {"on": "O", "ωB97M-V_charge_e": 0.438, "B3LYP-D4_bond_length_Å": 0.972}, "ωB97M-V_levels_eV": {"highest filled": -10.162, "lowest empty": 0.605}, "ωB97M-V_dipole_D": 17.86, "ωB97M-V_SMD_solvation_energy_kJ_per_mol": -247.8, "CCSD_T1_diagnostic": 0.0166, "B3LYP-D4_zero_point_energy_kJ_per_mol": 463.0, "symmetry_number": 1, "searched": {"relaxations by the learned potential": 264, "constitutions ranked by DFT": 32, "forms that DFT began to relax": 9}, "other_forms": [{"form": "[Zr(C₄H₅NO₄)(OH)₂(H₂O)]", "spin": "singlet", "shape": "octahedral", "donors": {"amine N of C₄H₅NO₄": 1, "carboxyl O (like atom 4) of C₄H₅NO₄": 1, "carboxyl O (like atom 2) of C₄H₅NO₄": 1, "OH": 2, "H₂O": 1}, "free_energy_above_it_with_no_outer_waters_kJ_per_mol": {"ωB97M-V": -1.4, "PBE0-D3(BJ)": -6.8, "r²SCAN-D4": -0.4, "LC-ωPBE-D3(BJ)": -7.4}}, {"form": "[Zr(C₄H₆NO₄)(OH)₃(H₂O)₂]", "spin": "singlet", "shape": "octahedral", "donors": {"carboxyl O (like atom 4) of C₄H₆NO₄": 1, "H₂O": 2, "OH": 3}, "the_ligands'_movable_protons_are_on": {"amine N": 1}, "free_energy_above_it_with_no_outer_waters_kJ_per_mol": {"ωB97M-V": 17.9, "PBE0-D3(BJ)": 11.5, "r²SCAN-D4": 5.8, "LC-ωPBE-D3(BJ)": 19.1}}], "B3LYP-D4_harmonic_wavenumbers_cm⁻¹": "42 60 69 93 111 123 147 151 188 195 202 214 228 244 245 266 269 288 308 316 321 330 355 358 416 422 443 495 532 552 554 580 593 604 607 623 689 714 839 875 915 961 1014 1058 1121 1168 1224 1318 1336 1345 1375 1396 1404 1562 1574 1598 1637 1668 3057 3086 3122 3478 3547 3741 3743 3819 3823 3825 3831", "B3LYP-D4_atoms_Å": "Zr 0.000 0.000 0.000; N 0.565 -0.104 2.314; C -0.101 1.007 3.015; C 0.676 2.318 2.836; C 0.941 2.789 1.408; O 0.682 1.979 0.433; O 1.408 3.919 1.226; C -1.525 1.107 2.452; O -1.687 0.576 1.284; O -2.417 1.675 3.087; H 1.575 -0.083 2.470; H 0.236 -0.998 2.687; H -0.180 0.814 4.095; H 0.158 3.129 3.368; H 1.661 2.213 3.321; O 0.008 -1.993 0.119; O -1.537 0.127 -1.326; O 2.338 -0.339 0.123; O 0.923 0.329 -2.094; H 0.564 -2.569 0.662; H -2.432 0.208 -0.967; H 2.894 0.452 0.025; H 2.707 -1.000 -0.486; H 0.316 0.723 -2.742; H 1.785 0.760 -2.211", "forms_compared_with_outer_waters": {"about": "Each is from its own search, and as DFT left it. Their free energies are by ωB97M-V and the learned potential's vibrations, and are unsure by about 10 kJ/mol. ", "forms": [{"form": "[Zr(C₄H₅NO₄)(OH)₂(H₂O)₂]", "spin": "singlet", "shape": "capped trigonal prismatic", "donors": {"amine N of C₄H₅NO₄": 1, "carboxyl O (like atom 4) of C₄H₅NO₄": 1, "carboxyl O (like atom 2) of C₄H₅NO₄": 1, "OH": 2, "H₂O": 2}, "free_energy_kJ_per_mol": 0}, {"form": "[Zr(C₄H₆NO₄)(OH)₃(H₂O)₂]", "spin": "singlet", "shape": "octahedral", "donors": {"carboxyl O (like atom 4) of C₄H₆NO₄": 1, "H₂O": 2, "OH": 3}, "the_ligands'_movable_protons_are_on": {"amine N": 1}, "free_energy_kJ_per_mol": 2}]}, "its_clusters_with_outer_waters": [{"hydrogen_bonds_given_to_the_outer_waters": 5, "hydrogen_bonds_taken_from_them": 5, "ωB97M-V_charge_on_them_e": -0.03, "B3LYP-D4_bonds_to_the_centre_Å": {"carboxyl O (like atom 4) of C₄H₅NO₄": [2.145], "carboxyl O (like atom 2) of C₄H₅NO₄": [2.185], "amine N of C₄H₅NO₄": [2.369], "OH": [2.009, 2.085], "H₂O": [2.291, 2.299]}, "ωB97M-V_chemical_potential_less_that_with_no_outer_waters_kJ_per_mol": -21.0}], "the_first_cluster's_B3LYP-D4_atoms_Å": "Zr 0.000 0.000 0.000; N 0.466 0.116 2.320; C -0.344 1.188 2.920; C 0.298 2.563 2.696; C 0.585 2.957 1.254; O 0.435 2.075 0.328; O 0.966 4.113 1.008; C -1.741 1.109 2.291; O -1.789 0.513 1.144; O -2.719 1.605 2.855; H 1.462 0.268 2.497; H 0.224 -0.783 2.760; H -0.457 1.046 4.005; H -0.330 3.347 3.144; H 1.261 2.597 3.233; O 0.048 -1.977 0.352; O -1.519 -0.225 -1.411; O 2.285 -0.213 0.145; O 0.897 0.460 -2.058; H 0.611 -2.495 0.974; H -2.386 -0.452 -1.043; H 2.752 0.557 -0.253; H 2.618 -1.001 -0.366; H 0.297 0.922 -2.664; H 1.751 0.973 -2.040; O -1.060 -1.985 -3.443; H -0.663 -1.487 -4.173; H -1.227 -1.309 -2.732; O 0.148 3.597 -3.427; H -0.580 3.162 -2.917; H 0.503 2.901 -4.001; O -2.297 -2.783 1.555; H -2.434 -3.721 1.352; H -1.520 -2.515 1.006; O 4.099 -3.305 1.131; H 3.849 -2.971 0.239; H 4.524 -2.552 1.570; O 3.130 -2.350 -1.273; H 2.298 -2.774 -1.614; H 3.675 -2.151 -2.049; O 3.153 1.783 -1.537; H 2.854 2.738 -1.528; H 3.948 1.743 -2.089; O 1.484 -3.733 1.916; H 2.440 -3.573 1.731; H 1.226 -4.463 1.305; O 0.689 -3.410 -1.814; H 0.143 -3.043 -2.547; H 0.385 -2.875 -1.031; O 0.657 -5.552 -0.030; H 1.292 -6.244 -0.272; H 0.647 -4.934 -0.795; O -1.834 2.531 -1.842; H -1.411 2.765 -0.999; H -1.816 1.544 -1.825; O -0.378 -2.526 3.656; H 0.333 -2.993 3.169; H -1.153 -2.626 3.063; O 2.093 4.237 -1.534; H 1.382 4.058 -2.194; H 1.639 4.241 -0.657"}], "run_times": ["a search by a learned potential (OrbMol-v2, with a cheap continuum), with single points by B3LYP-D4 in C-PCM water in PySCF, 2 runs (3 to 21 atoms): 18 to 189 s each on 8 vCPUs (AMD EPYC).", "relaxation of the likeliest forms by B3LYP-D4 in C-PCM water, in PySCF, 4 runs (16 to 18 atoms): 281 to 298 s each on 8 vCPUs (AMD EPYC, Intel Xeon).", "a search by a learned potential (OrbMol-v2, with a cheap continuum), with single points and forces by B3LYP-D4 in C-PCM water in PySCF (21 atoms): 198 s on 8 vCPUs (Intel Xeon).", "relaxation of the likeliest forms by B3LYP-D4 in C-PCM water, in PySCF (3 atoms): 17 s on 4 vCPUs (AMD EPYC).", "vibrations by B3LYP-D4 in C-PCM water, in PySCF, 2 runs (3 to 12 atoms): 5 to 289 s each on 4 vCPUs (AMD EPYC).", "def2-TZVPD single points in PySCF, in four functionals in SMD water, and in ωB97M-V also in C-PCM and a vacuum, 11 runs (3 to 22 atoms): 11 to 1,158 s each on 4 vCPUs (AMD EPYC, Intel Xeon).", "vibrations by B3LYP-D4 in C-PCM water, in PySCF, 7 runs (15 to 28 atoms): 129 to 1,395 s each on 16 vCPUs (AMD EPYC).", "a search for forms with more bound waters by a learned potential (OrbMol-v2, with a cheap continuum), with single points by B3LYP-D4 in C-PCM water in PySCF, 2 runs (21 to 34 atoms): 81 to 229 s each on 8 vCPUs (AMD EPYC, Intel Xeon).", "a search of outer waters by a learned potential (OrbMol-v2, with a cheap continuum), 11 runs (51 to 64 atoms): 696 to 1,280 s each on 32 vCPUs (AMD EPYC, Intel Xeon).", "relaxation with outer waters by B3LYP-D4 in C-PCM water, in PySCF, 12 runs (51 to 52 atoms): 485 to 2,667 s each on 16 vCPUs (AMD EPYC, Intel Xeon).", "a search of outer waters by a learned potential (OrbMol-v2, with a cheap continuum), with a closed-shell stand-in for the centre, 5 runs (51 to 64 atoms): 748 to 2,019 s each on 32 vCPUs (AMD EPYC, Intel Xeon).", "vibrations with outer waters by B3LYP-D4 in C-PCM water, in PySCF, 15 runs (51 to 61 atoms): 1,407 to 7,027 s each on 32 vCPUs (AMD EPYC, Intel Xeon).", "def2-TZVPD single points in PySCF, in three functionals in SMD water, 9 runs (51 to 52 atoms): 855 to 1,430 s each on 16 vCPUs (AMD EPYC, Intel Xeon).", "a search by a learned potential (OrbMol-v2, with a cheap continuum), with single points by B3LYP-D4 in C-PCM water in PySCF (16 atoms): 143 s on 16 vCPUs (AMD EPYC).", "a search by a learned potential (OrbMol-v2, with a cheap continuum), with single points and forces by B3LYP-D4 in C-PCM water in PySCF, 3 runs (16 to 34 atoms): 112 to 1,115 s each on 16 vCPUs (AMD EPYC).", "relaxation of the likeliest forms by B3LYP-D4 in C-PCM water, in PySCF (31 atoms): 849 s on 16 vCPUs (AMD EPYC).", "def2-TZVPD single points in PySCF, in four functionals in SMD water, and in ωB97M-V also in C-PCM and a vacuum, 3 runs (25 to 28 atoms): 652 to 753 s each on 8 vCPUs (AMD EPYC).", "relaxation with outer waters by B3LYP-D4 in C-PCM water, in PySCF, 4 runs (61 to 64 atoms): 692 to 1,661 s each on 32 vCPUs (AMD EPYC).", "def2-TZVPD single points in PySCF, in three functionals in SMD water, 2 runs (61 to 64 atoms): 1,234 to 1,804 s each on 32 vCPUs (AMD EPYC, Intel Xeon)."]}